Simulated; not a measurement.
{"formula": "CrCoH", "space_group": "Pmma", "property": "Bader charges", "method": {"name": "r²SCAN, with Bader's analysis of the density", "program": "our DFT code", "known_error": "In our tests on over 100 crystals, our DFT code's and VASP's mean charges of an element differed by 0.01 e in the median, and by about 0.3 e at most, in perchlorates, where our DFT code's match a calculation with all the electrons."}, "notes": ["A Bader charge is not an oxidation state: in a salt it's usually smaller, and in an alloy it also counts how the atoms share the space.", "Our own script averages the atoms' charges, and gives any maximum of the density on a bond between two like atoms of a non-metal or metalloid to those atoms.", "Electrons between the atoms, as in an electride, count as an atom's unless the density has a maximum there.", "The remaining notes are on the crystal's structure and ground state.", "r²SCAN can give a metal moments that are too large, or that the real one lacks, and can choose the wrong order.", "r²SCAN puts the magnetic metals Cr, Fe and Co too low in energy beside many of their compounds, so this crystal's energy above the hull may be too high."], "caution": "The crystal's structure or ground state is in some doubt; see the notes after the results.", "values": {"mean_charges_e": {"Cr": 0.81, "Co": -0.32, "H": -0.48}, "mean_basin_volumes_Å3": {"Cr": 9.6, "Co": 11.8, "H": 3.5}}, "structure": {"cell": {"a": 4.216, "b": 2.653, "c": 4.452}, "sites": [["Cr", "2e", 0.25, 0, 0.196], ["Co", "2f", 0.25, 0.5, 0.6635], ["H", "2b", 0, 0.5, 0]], "relaxed_in": "r²SCAN", "starting_structure": "a calculated one, made by putting other elements into a structure from the Materials Project or the Crystallography Open Database and relaxing it with the learned potential PET-OMat"}, "ground_state": {"method": "r²SCAN", "program": "our DFT code", "energy_above_hull_meV_per_atom": 79, "magnetic_order": "antiferromagnetic", "kind_of_order_is_decided_in_this_method": false}, "notes_on_the_results": {"notes": ["The remaining notes are on the crystal's structure and ground state.", "The magnetic order is undecided, since the lowest states are too close to rank with confidence.", "In its magnetic order, a distortion strains the crystal by up to 0.8% and shifts atoms by up to 0.03 Å, which is averaged out in the structure that is given."]}, "run_times": {"this_property": ["Our DFT code, r²SCAN single point with Bader charges (12 atoms, 1,000 k-points, spin-polarised): 40 s on 16 vCPUs (AMD EPYC)."]}}